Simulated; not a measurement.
{"formula": "VPt6Au", "space_group": "P4/mmm", "property": "electric field gradients and quadrupole couplings", "method": {"name": "r²SCAN", "program": "dft", "known_error": "These runs use the DFT code's usual PAW data, as the ground state did."}, "notes": ["The gradients are for atoms at rest. Vzz is the tensor's principal value of largest size. A coupling is the size of eQVzz/h, for the isotope's tabulated quadrupole moment Q (Stone, IAEA, INDC(NDS)-0833, 2021). A site's number counts its element's sites in the structure's order.", "Spin–orbit coupling is left out, which can move the gradients at and beside Pt and Au. In our tests it moved some heavy elements' by next to nothing, and Bi's in Bi₂Se₃ by over half.", "The gradients are those of the magnetic state, whose order, uneven filling of the orbitals or slight distortion can give a site a gradient or an asymmetry that the structure's symmetry forbids. Where it makes a site's atoms differ, the largest is given. An NQR line leaves out the hyperfine field of that order, which would split it.", "The remaining notes are on the crystal's structure and ground state.", "r²SCAN can give a metal moments that are too large, or that the real one lacks, and can choose the wrong order."], "caution": "Some of these results are doubtful; see the notes after them.", "structure": {"cell": {"a": 3.918, "c": 7.937}, "sites": [["V", "1a", 0, 0, 0], ["Pt", "1c", 0.5, 0.5, 0], ["Pt", "1d", 0.5, 0.5, 0.5], ["Pt", "4i", 0, 0.5, 0.2362], ["Au", "1b", 0, 0, 0.5]], "relaxed_in": "r²SCAN", "starting_structure": "a calculated one from the Alexandria database"}, "values": {"sites": {"V": {"Vzz_1e21_V_per_m2": -1.38, "asymmetry": 0.0, "isotope": "51V", "quadrupole_coupling_size_MHz": 1.73, "highest_NQR_line_MHz": 0.371}, "Pt1": {"Vzz_1e21_V_per_m2": -8.17, "asymmetry": 0.0}, "Pt2": {"Vzz_1e21_V_per_m2": 5.39, "asymmetry": 0.0}, "Pt3": {"Vzz_1e21_V_per_m2": -3.91, "asymmetry": 0.74}, "Au": {"Vzz_1e21_V_per_m2": 5.9, "asymmetry": 0.0, "Vzz_axis": "along c", "isotope": "197Au", "quadrupole_coupling_size_MHz": 78.1, "highest_NQR_line_MHz": 39.0}}}, "ground_state": {"method": "r²SCAN", "program": "dft", "energy_above_hull_meV_per_atom": 17, "magnetic_order": "antiferromagnetic", "kind_of_order_is_decided_in_this_method": false}, "notes_on_the_results": {"notes": ["By Löwdin's projections in the DFT code, Au's d orbitals hold 9.67 electrons, and dxy + dx²−y² − (dxz + dyz)/2 − dz² is −0.02, with z along the axis of Vzz. These counts move charge from anions to cations, so they compare only between sites with like neighbours, and to about 0.03 electron. A positive imbalance makes Vzz more positive, but uneven p orbitals, which aren't counted, often outweigh it.", "The gradient at Pt1, Pt2 and Pt3 is what is left of large parts that cancel.", "The gradient at Au is less sure than the known error says. Those of linear gold(I) were 11 to 38% too small, and those of square-planar gold(III) up to 1.9 mm/s off, most of all where the measured one is near zero.", "At V, Pt1, Pt2 and Pt3, a coarser mesh of k-points may change the gradient by up to a quarter, or by 0.04 × 10²¹ V/m² where it is small.", "We haven't compared a gradient at Pt1, Pt2 and Pt3 with measurement, so the known error doesn't cover it.", "The remaining notes are on the crystal's structure and ground state.", "The magnetic order is undecided, since the lowest states are too close to rank with confidence."]}, "run_times": {"this_property": ["r²SCAN single point with electric field gradients (16 atoms, 800 k-points, spin-polarised): 99 s on 16 vCPUs (Intel Xeon).", "r²SCAN single point with electric field gradients on a coarser k-mesh as a check (16 atoms, 392 k-points, spin-polarised): 2.5 min on 4 vCPUs (Intel Xeon).", "r²SCAN single point (16 atoms, 400 k-points, spin-polarised): 65 s on 16 vCPUs (AMD EPYC).", "Together these used 54 vCPU-minutes."]}}